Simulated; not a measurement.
{"formula": "BiZn2VO6", "space_group": "P-1", "property": "phonon spectrum", "method": {"name": "harmonic phonons by finite displacements in r²SCAN", "program": "The DFT code for the forces and phonopy 4.13 for the interpolation, with our own scripts for the force constants and sums", "known_error": "In our tests of r²SCAN on insulators without moments, the highest optical frequency at Γ, without any longitudinal shift, was typically 1.3% from the measured one (91 crystals) and the entropy at 298 K 1.2% (62), with nine in ten within about 6 and 4%, but one soft polar mode was 30% too low."}, "notes": ["The force constants are from frozen waves at 8 distinct wavevectors, on a superlattice that is at least 11 Å across.", "The LO–TO splitting is from Born charges and ε∞ found by perturbation theory with r²SCAN.", "The optical frequencies at Γ are without the shift of the longitudinal modes.", "The sums over the modes are given whether or not the crystal survives to each temperature, and leave out anharmonicity and thermal expansion.", "An instability between the calculated wavevectors could be missed, as could a weak one to a uniform strain.", "The Debye temperature is that of a Debye spectrum with the same mean frequency, and can lie far from the usual one, which rests on the sound waves.", "The dispersion's lines are in the reciprocal axes of the conventional cell, and run from Γ up to the wave that doubles the primitive cell. A point with * is interpolated, which is least sure for the lowest branches, and can make a real mode imaginary. At ζ = 0 the longitudinal modes have their shift for that direction.", "Wavevectors q are in the reciprocal axes of the conventional cell.", "The vibrations are calculated without spin–orbit coupling, which can shift them with such heavy atoms."], "structure": {"cell": {"a": 5.725, "b": 6.863, "c": 6.897, "alpha": 80.32, "beta": 79.11, "gamma": 80.56}, "sites": [["Bi", "2i", 0.2157, 0.2963, 0.2147], ["Zn", "2i", 0.2762, 0.9082, 0.5885], ["Zn", "2i", 0.2792, 0.3876, 0.6719], ["V", "2i", 0.2284, 0.8052, 0.1148], ["O", "2i", 0.009, 0.3131, 0.8941], ["O", "2i", 0.135, 0.6605, 0.6209], ["O", "2i", 0.1393, 0.9848, 0.279], ["O", "2i", 0.3373, 0.9058, 0.8823], ["O", "2i", 0.3581, 0.1904, 0.494], ["O", "2i", 0.4448, 0.6222, 0.1944]], "relaxed_in": "r²SCAN", "starting_structure": "a calculated one from the Materials Project"}, "values": {"has_imaginary_modes": false, "highest_frequency_cm-1": 915, "optical_frequencies_at_gamma_cm-1": [65, 73, 82, 82, 87, 87, 105, 114, 114, 127, 134, 138, 142, 149, 164, 165, 169, 171, 179, 190, 202, 203, 228, 237, 242, 255, 268, 278, 285, 286, 318, 342, 343, 344, 364, 371, 390, 391, 400, 419, 424, 435, 471, 530, 538, 544, 562, 566, 567, 739, 745, 789, 798, 845, 849, 868, 878], "highest_longitudinal_frequency_at_gamma_cm-1": 915, "frequencies_at_zone_boundary_cm-1": {"q = (0, 1/2, 0)": [37, 55, 56, 63, 80, 84, 86, 99, 100, 102, 108, 114, 118, 131, 147, 149, 160, 161, 164, 169, 190, 190, 206, 206, 209, 217, 238, 249, 257, 268, 273, 277, 294, 305, 339, 342, 347, 362, 375, 401, 403, 404, 418, 421, 437, 468, 521, 540, 552, 559, 575, 596, 756, 790, 792, 796, 863, 870, 872, 875], "q = (0, 0, 1/2)": [42, 43, 54, 60, 78, 84, 88, 94, 96, 98, 106, 108, 130, 134, 139, 146, 152, 156, 167, 174, 175, 180, 191, 208, 218, 220, 234, 247, 259, 270, 280, 290, 301, 310, 326, 341, 357, 361, 388, 394, 396, 408, 423, 424, 447, 465, 530, 538, 560, 566, 568, 589, 728, 762, 790, 798, 846, 856, 868, 913], "q = (0, 1/2, 1/2)": [49, 62, 63, 73, 79, 81, 89, 92, 101, 102, 111, 113, 125, 132, 143, 144, 160, 162, 174, 182, 185, 192, 196, 205, 207, 213, 230, 256, 260, 263, 271, 275, 298, 301, 328, 340, 355, 366, 385, 396, 407, 410, 418, 427, 436, 463, 521, 536, 552, 560, 576, 594, 738, 793, 795, 812, 848, 863, 868, 891], "q = (1/2, 1/2, 0)": [58, 62, 64, 70, 85, 88, 94, 98, 100, 103, 117, 124, 129, 137, 146, 147, 161, 164, 167, 173, 189, 196, 197, 201, 208, 217, 239, 247, 251, 268, 276, 294, 301, 310, 328, 339, 350, 362, 378, 381, 394, 402, 418, 419, 430, 481, 528, 541, 550, 567, 569, 569, 747, 766, 814, 831, 855, 860, 871, 883], "q = (1/2, 0, 0)": [58, 59, 65, 66, 75, 80, 81, 87, 104, 112, 114, 122, 131, 137, 143, 152, 157, 162, 163, 166, 174, 180, 198, 201, 207, 234, 237, 241, 256, 263, 278, 292, 293, 305, 338, 350, 351, 351, 380, 381, 398, 411, 420, 428, 439, 485, 527, 548, 548, 565, 567, 569, 726, 746, 830, 832, 852, 855, 876, 877], "q = (1/2, 0, 1/2)": [59, 64, 64, 68, 76, 83, 85, 94, 98, 110, 111, 134, 137, 138, 142, 145, 152, 153, 163, 165, 175, 179, 196, 204, 224, 231, 235, 244, 260, 262, 264, 286, 301, 308, 328, 332, 365, 375, 380, 392, 399, 405, 428, 431, 441, 472, 530, 533, 548, 556, 565, 575, 723, 752, 829, 829, 842, 861, 874, 877], "q = (1/2, 1/2, 1/2)": [64, 68, 75, 75, 80, 87, 88, 92, 101, 110, 116, 122, 135, 139, 145, 154, 154, 161, 163, 174, 181, 191, 202, 204, 218, 219, 235, 246, 247, 258, 281, 287, 304, 312, 329, 330, 354, 379, 387, 390, 395, 410, 411, 414, 432, 473, 527, 529, 544, 560, 568, 572, 751, 774, 816, 838, 849, 854, 873, 873]}, "dispersion_cm-1": {"(ζ, 0, 0)": {"ζ = 0": [0, 0, 0, 65, 73, 82, 87, 87, 95, 105, 114, 118, 127, 134, 138, 143, 153, 164, 169, 170, 178, 179, 190, 202, 204, 228, 237, 255, 259, 268, 278, 285, 290, 318, 342, 344, 347, 364, 389, 391, 400, 412, 421, 424, 440, 471, 538, 539, 555, 562, 566, 574, 741, 745, 798, 843, 849, 851, 868, 891], "ζ = 1/4*": [31, 34, 59, 66, 71, 81, 87, 88, 99, 110, 111, 118, 131, 136, 141, 145, 157, 162, 167, 169, 174, 179, 191, 204, 206, 233, 237, 251, 255, 268, 274, 289, 291, 314, 336, 342, 352, 361, 381, 391, 396, 412, 423, 427, 440, 476, 534, 542, 553, 562, 565, 574, 732, 746, 812, 842, 847, 854, 870, 887], "ζ = 1/2": [58, 59, 65, 66, 75, 80, 81, 87, 104, 112, 114, 122, 131, 137, 143, 152, 157, 162, 163, 166, 174, 180, 198, 201, 207, 234, 237, 241, 256, 263, 278, 292, 293, 305, 338, 350, 351, 351, 380, 381, 398, 411, 420, 428, 439, 485, 527, 548, 548, 565, 567, 569, 726, 746, 830, 832, 852, 855, 876, 877]}, "(0, ζ, 0)": {"ζ = 0": [0, 0, 0, 65, 73, 82, 83, 87, 87, 105, 114, 120, 127, 134, 138, 145, 163, 164, 166, 169, 176, 179, 190, 203, 221, 228, 237, 244, 259, 268, 278, 285, 287, 318, 342, 344, 344, 364, 371, 391, 400, 407, 424, 424, 444, 471, 531, 538, 547, 562, 566, 601, 745, 787, 793, 798, 849, 868, 876, 886], "ζ = 1/4*": [24, 30, 61, 67, 70, 81, 83, 87, 96, 104, 109, 119, 122, 130, 145, 147, 157, 164, 167, 169, 181, 190, 193, 206, 215, 225, 238, 244, 262, 267, 274, 281, 290, 313, 340, 342, 346, 364, 374, 395, 399, 409, 419, 425, 439, 470, 525, 540, 549, 560, 570, 599, 750, 789, 792, 797, 854, 868, 876, 882], "ζ = 1/2": [37, 55, 56, 63, 80, 84, 86, 99, 100, 102, 108, 114, 118, 131, 147, 149, 160, 161, 164, 169, 190, 190, 206, 206, 209, 217, 238, 249, 257, 268, 273, 277, 294, 305, 339, 342, 347, 362, 375, 401, 403, 404, 418, 421, 437, 468, 521, 540, 552, 559, 575, 596, 756, 790, 792, 796, 863, 870, 872, 875]}, "(0, 0, ζ)": {"ζ = 0": [0, 0, 0, 65, 73, 82, 82, 87, 87, 105, 114, 116, 127, 135, 138, 146, 154, 164, 165, 169, 179, 189, 190, 203, 219, 228, 237, 251, 257, 268, 278, 286, 295, 318, 342, 344, 346, 369, 372, 391, 395, 400, 424, 427, 440, 471, 531, 538, 562, 566, 567, 590, 745, 747, 790, 798, 849, 856, 868, 914], "ζ = 1/4*": [23, 27, 52, 65, 66, 83, 85, 89, 91, 105, 107, 114, 131, 134, 141, 145, 148, 163, 167, 172, 178, 182, 191, 206, 219, 223, 235, 249, 259, 269, 279, 290, 295, 315, 330, 343, 355, 365, 380, 391, 396, 407, 422, 428, 442, 469, 530, 538, 561, 566, 568, 589, 733, 758, 790, 798, 847, 856, 868, 914], "ζ = 1/2": [42, 43, 54, 60, 78, 84, 88, 94, 96, 98, 106, 108, 130, 134, 139, 146, 152, 156, 167, 174, 175, 180, 191, 208, 218, 220, 234, 247, 259, 270, 280, 290, 301, 310, 326, 341, 357, 361, 388, 394, 396, 408, 423, 424, 447, 465, 530, 538, 560, 566, 568, 589, 728, 762, 790, 798, 846, 856, 868, 913]}}, "density_of_states": {"bin_width_cm-1": 50, "percent_of_modes": [1, 13, 12, 12, 8, 8, 6, 8, 7, 2, 4, 6, 0, 0, 2, 2, 4, 5, 0]}, "mean_frequency_cm-1": 337, "mean_frequency_by_element_cm-1": {"Bi": 106, "Zn": 172, "V": 416, "O": 418}, "debye_temperature_of_the_mean_frequency_K": 647, "widest_gap_cm-1": 115, "branch_groups": [{"branches": 46, "range_cm-1": [0, 485], "kinetic_energy_percent": {"O": 53, "Zn": 25, "Bi": 13}}, {"branches": 6, "range_cm-1": [521, 607], "kinetic_energy_percent": {"O": 92}}, {"branches": 8, "range_cm-1": [722, 915], "kinetic_energy_percent": {"O": 76, "V": 24}}], "zero_point_energy_meV_per_atom": 62.7, "vibrational_free_energy_meV_per_atom": {"50 K": 62, "100 K": 60, "200 K": 48, "298 K": 28, "600 K": -70, "1000 K": -255}, "vibrational_entropy_J_per_K_mol_atoms": {"50 K": 2.2, "100 K": 7.0, "200 K": 16.0, "298 K": 23.1, "600 K": 38.1, "1000 K": 50.3}, "isochoric_heat_capacity_J_per_K_mol_atoms": {"50 K": 4.4, "100 K": 9.7, "200 K": 16.1, "298 K": 19.5, "600 K": 23.1, "1000 K": 24.2}, "isochoric_specific_heat_at_298_K_J_per_g_K": 0.4, "mean_on_site_force_constant_N_per_m": {"Bi": 225, "Zn": 154, "V": 774, "O": 214}, "rms_displacement_along_one_axis_at_298_K_Å": {"Bi": 0.084, "Zn": 0.097, "V": 0.078, "O": 0.103}, "rms_displacement_along_one_axis_at_0_K_Å": {"Bi": 0.032, "Zn": 0.045, "V": 0.039, "O": 0.061}, "rms_displacement_by_axis_at_298_K_Å": {"Bi": {"a": 0.085, "b": 0.08, "c": 0.088}, "Zn": {"a": 0.094, "b": 0.089, "c": 0.106}, "V": {"a": 0.078, "b": 0.074, "c": 0.082}, "O": {"a": 0.103, "b": 0.098, "c": 0.107}}}, "ground_state": {"method": "r²SCAN", "program": "dft", "energy_above_hull_meV_per_atom": 3, "magnetic_order": "none"}, "notes_on_the_results": {"notes": ["The zone's boundary is listed only where a wave doubles the cell. The softest mode there has 47% of its kinetic energy on Bi, 27% on Zn and 16% on O, and moves the atoms mostly along c.", "The remaining notes are on the crystal's structure and ground state.", "Without spin–orbit coupling, a wide gap in r²SCAN of an oxide of Bi is typically within about 10% of the measured edge of absorption."]}, "run_times": {"this_property": ["r²SCAN single point, 271 runs: from 10 s (20 atoms, 64 k-points) to 65 s (40 atoms, 32 k-points) on 16 vCPUs (AMD EPYC), summing to 2.6 h.", "r²SCAN DFPT permittivity and Born charges with their ground state (20 atoms, 36 k-points, further k-points of its own for the field's response): 16 s on 16 vCPUs (AMD EPYC).", "phonopy, phonon spectrum and thermal properties from given force constants (20 atoms): 29 s on 4 vCPUs (Intel Xeon).", "phonopy, phonon density of states from given force constants (20 atoms): 10 s on 4 vCPUs (Intel Xeon).", "phonopy, phonon dispersion from given force constants (20 atoms): 2 s on 4 vCPUs (Intel Xeon).", "Together these used 42 vCPU-hours."]}}